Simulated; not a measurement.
{"property": "capture of carriers at a defect's level", "host": "α-quartz SiO₂", "formula": "SiO2", "space_group": "P3_221", "defect": "As on a site of Si next to Ge on a site of Si", "symbol": "As_Si–Ge_Si", "level": "(0/-1)", "series": ["Capture at the levels of As_Si–Ge_Si in α-quartz SiO₂", "Capture at the (0/-1) level of As_Si in α-quartz SiO₂, alone and with a neighbouring defect", "Capture at the (0/-1) level of Ge_Si in α-quartz SiO₂, alone and with a neighbouring defect"], "method": "Every value is calculated by DFT, and not measured, in our plane-wave PAW DFT code. Each is under its method's name: the screened hybrid HSE06; DD-r²SCAN, which is r²SCAN with a share of 1/ε∞ = 0.417 of unscreened exact exchange; the middle-range hybrid HISS; or plain r²SCAN, whose gap is too narrow. The cell has 144 sites, on r²SCAN's lattice, with one mean-value k-point and smooth cutoffs centred on 510 eV (HSE06 and HISS) and 540 eV (DD-r²SCAN and r²SCAN). Each charge's start came from a search of many sites, shapes and spins in r²SCAN and HSE06, on an earlier build. HSE06 relaxed those starts. To find two states that a downhill path joins, one charge's structure is then given the other charge and relaxed. Each method relaxed both states at those spins, and followed each along the line through the minima, with closed shells kept unpolarised. Lower electronic states were searched for at both minima's structures, and not at the other points. The points take a looser SCF tolerance than the default, which moved a test's energy by under 0.2 meV. Where the carrier leaves its orbital on the defect, the difference of the two curves is extended as a straight line. Levels have Kumagai and Oba's correction (Phys. Rev. B 89, 195205), and count from that method's own band edges. The ions beyond the cell are added, as a second vibration that a point charge displaces, to the relaxation energies, Huang–Rhys factors, light, barriers and cross-sections. Cross-sections follow Alkauskas, Yan and Van de Walle (Phys. Rev. B 90, 075202), on each method's anharmonic curves. All take HSE06's electron–phonon coupling with the bands within 26 meV of the edge, uncorrected for the cell's charge, and a point charge's Sommerfeld factor at HSE06's harmonic mean mass. That analysis is by our own code. There is no spin–orbit coupling, dispersion term, vibrational entropy or narrowing of the gap by vibrations.", "lab_check": {"result": "This kind missed most of the marks that were set before it was compared with measurements. Only its levels passed. The figures are HSE06's, mostly for Si, Ge and GaN, and no gate oxide or silicon nitride was checked.", "levels": "Passed in HSE06 and DD-r²SCAN, and missed in the other two. 55 of 57 were found, and missed by 0.13 eV on average (10% of the gap), and by up to 0.67. DD-r²SCAN's missed by 0.13, HISS's by 0.18 and r²SCAN's by 0.28. Differences within a host missed by 0.14 eV, which is 90% of their mean size, though those over 0.2 eV had the right sign in 93% of pairs. The only three in oxides (Ga₂O₃ and ZnO) were all about 0.4 eV too shallow (34 to 71% of their depth). HSE06's gaps of GaN and AlN are 8% too narrow, and the other hybrids' 5 to 16% too wide. Oxides' gaps may be further off.", "relaxation_energies": "Missed. 20 were too large by 0.17 eV on average (53% of the measured mean), as an offset and not a factor, and the other hybrids' were larger still. In GaN about 0.07 eV of that comes from how the measured ones are defined. Changes within a host were good to 28%, and those over 0.1 eV had the right sign in 96% of pairs. Ten phonon energies were 37% too low, largely as they leave out the ions beyond the cell.", "light": "Missed. All 16 energies were too low, by 0.45 eV on average (17%; DD-r²SCAN's missed by 12% and HISS's by 11%) and by up to 1.3 in ZnO, though changes over 0.2 eV within a host all had the right sign. Ten widths in GaN were within 11% on average, but their order was unreliable.", "cross_sections": "Missed badly. 30 of 44 got a value. The 16 that release under three times their relaxation energy were off by a median factor of 10, and by up to 10⁵. The other 14 were off by a median factor of about 6,000, and by up to 10¹⁰ or more, nearly all too low, as were all 7 at attractive centres.", "barriers": "Missed. The cross-sections' own had a value for only 11, which missed by 0.02 eV on average, or as much as their size. Of the 16 classical barriers on the curves, 8 were under 0.1 eV, and the rest were 0.12 to 2.3 eV. So a high barrier or a small cross-section here doesn't show that the real capture is slow."}, "known_error": "A random sample, of 69 levels of 25 defects, was repeated in HSE06 in a cell about twice as large, at one k-point. In gaps over 2 eV the levels moved by 0.3% of the gap on average, the relaxation energies by 1.5% of their mean and the barriers by 5% of theirs. In narrower gaps those were 1.3%, 7% and 27%, the last mostly in a few cases. Cross-sections typically moved under twofold, but at worst by over 10⁵ (in Ge). By the later, fuller set of those repeats, about one in nine distances between the minima, and one in seven Huang–Rhys factors, moved by 10% or more. Searching 26 crossings in all coordinates changed their barriers by about 20% of their mean, and lowered 5 by over 0.1 eV. In a small cell, VASP's HSE06 repeated 172 sums of the two relaxation energies to 0.3% of their mean in the wider gaps, and to 0.5% in the narrower. In one more it ended in another electronic state, and was 55% higher. A barrier that rests on an extended curve is rough. Searching 61 defects again, with three times the random moves, found a lower state at 7 of their 183 stable charges (4%).", "definitions": "Q is the mass-weighted distance along the straight line from the higher charge's minimum (x = 0) to the lower's (x = 1). A charge's relaxation energy is its energy at the other's structure above its own minimum. Its phonon energy is from the cell's curvature along Q about that minimum, and its Huang–Rhys factor counts the phonons in its relaxation. A barrier on the curves is the least classical energy at which the two states meet, with the carrier at its band's edge. Tunnelling or a crossing off the line can make a real activation energy far lower, and a repulsive centre's field adds to it. Marcus's is (released − λ)²/4λ, for the mean relaxation energy λ, where the two are within twofold. A capture is inverted if it releases more than the final charge's relaxation energy. Light's energies are vertical ones, between the level and that band's edge. They're given where they lie in the gap and both charges keep the carrier on the defect, and don't show that it glows. A width is at half height, for a Gaussian. It takes one vibration along the line for all those in the cell, and so is narrower than they would give wherever soft and stiff ones both take part. A cross-section is for direct capture by many phonons alone, into one final structure, and is the coefficient over √(3kT/m), with the density-of-states mass. It leaves out capture through excited or hydrogen-like states, other vibrations, Auger capture and light, so a real one can be far larger. The carrier is taken to be in its band, though many oxides trap holes by themselves. A host's atom between the sites, with an empty site beside it, has sometimes just swung aside by about 1 Å, with its bonds whole. A small v is a vacancy.", "notes_with_values_in_HSE06_unless_they_name_another_method": ["Some of these results are doubtful; see the notes after them."], "band_gap_eV": {"HSE06": 7.82, "DD-r²SCAN": 10.58, "HISS": 8.97, "r²SCAN": 6.61}, "level_above_valence_band_eV": {"HSE06": 4.32, "DD-r²SCAN": 6.17, "HISS": 5.05, "r²SCAN": 3.45}, "distance_between_the_minima_u½Å": {"HSE06": 3.23, "DD-r²SCAN": 3.26, "HISS": 3.27, "r²SCAN": 3.25}, "longest_move_of_an_atom_Å": {"HSE06": 0.25, "DD-r²SCAN": 0.24, "HISS": 0.25, "r²SCAN": 0.24}, "part_of_each_relaxation_energy_from_ions_beyond_the_cell_eV": 0.33, "states": [{"charge": 0, "net_spin_μB": 1, "structure_in_HSE06": "One As lies on a 4-fold site of Si, with 4 O at 1.73 to 1.83 Å. One Ge lies on a 4-fold site of Si, with 4 O at 1.72 to 1.74 Å. Those two atoms are 3.17 Å apart.", "relaxation_energy_eV": {"HSE06": 1.57, "DD-r²SCAN": 1.72, "HISS": 1.7, "r²SCAN": 1.48}, "phonon_energy_meV": {"HSE06": 31, "DD-r²SCAN": 33, "HISS": 32, "r²SCAN": 29}, "Huang_Rhys_factor": {"HSE06": 43.0, "DD-r²SCAN": 45.0, "HISS": 45.0, "r²SCAN": 41.0}}, {"charge": -1, "net_spin_μB": 0, "structure_in_HSE06": "One As lies 0.50 Å from a 4-fold site of Si, with 4 O at 1.79 to 1.97 Å. One Ge lies on a 4-fold site of Si, with 4 O at 1.71 to 1.74 Å. Those two atoms are 3.19 Å apart.", "relaxation_energy_eV": {"HSE06": 1.82, "DD-r²SCAN": 2.01, "HISS": 2.0, "r²SCAN": 1.72}, "phonon_energy_meV": {"HSE06": 35, "DD-r²SCAN": 37, "HISS": 36, "r²SCAN": 34}, "Huang_Rhys_factor": {"HSE06": 45.0, "DD-r²SCAN": 48.0, "HISS": 48.0, "r²SCAN": 43.0}}], "electron_capture": {"reaction": "As_Si–Ge_Si(0) + e⁻ → As_Si–Ge_Si(-1)", "centre": "neutral", "energy_released_eV": {"HSE06": 3.51, "DD-r²SCAN": 4.41, "HISS": 3.92, "r²SCAN": 3.16}, "Marcus's_barrier_eV": {"HSE06": 0.48, "DD-r²SCAN": 0.87, "HISS": 0.58, "r²SCAN": 0.38}, "emitted_light_eV": {"HSE06": 1.69, "DD-r²SCAN": 2.4, "HISS": 1.93, "r²SCAN": 1.44}, "its_width_at_0_K_eV": {"HSE06": 0.71, "DD-r²SCAN": 0.75, "HISS": 0.75, "r²SCAN": 0.68}, "absorbed_light_that_frees_the_carrier_eV": {"HSE06": 5.07, "DD-r²SCAN": 6.13, "HISS": 5.62, "r²SCAN": 4.63}, "direct_multiphonon_cross_section_at_300_K_cm²": {"HSE06": 1e-17, "DD-r²SCAN": 1.4e-20, "HISS": 2.3e-18, "r²SCAN": 6.8e-17}, "its_range_among_the_hybrids_in_decades": 2.9, "in_HSE06": {"coupling_eV_per_u½Å": 0.073, "coupling_taken_at": "As_Si–Ge_Si(-1)", "Sommerfeld_factor_at_300_K": 1.0, "coefficient_at_300_K_cm³_per_s": 1.7e-10, "cross_section_cm²": {"150 K": 2.5e-18, "450 K": 4e-17}, "its_activation_energy_near_300_K_eV": 0.08}}, "hole_capture": {"reaction": "As_Si–Ge_Si(-1) + h⁺ → As_Si–Ge_Si(0)", "centre": "attractive", "energy_released_eV": {"HSE06": 4.32, "DD-r²SCAN": 6.17, "HISS": 5.05, "r²SCAN": 3.45}, "barrier_on_the_curves_eV": {"DD-r²SCAN": "over 2.5", "HISS": "over 2.5"}, "Marcus's_barrier_eV": {"HSE06": 1.02, "DD-r²SCAN": 2.49, "HISS": 1.39, "r²SCAN": 0.54}, "emitted_light_eV": {"HSE06": 2.75, "DD-r²SCAN": 4.45, "HISS": 3.35, "r²SCAN": 1.98}, "its_width_at_0_K_eV": {"HSE06": 0.64, "DD-r²SCAN": 0.67, "HISS": 0.66, "r²SCAN": 0.63}, "absorbed_light_that_frees_the_carrier_eV": {"HSE06": 6.14, "DD-r²SCAN": 8.18, "HISS": 7.05, "r²SCAN": 5.17}, "doubts_on_the_cross_section": "An attractive centre often captures much faster through its hydrogen-like states.", "direct_multiphonon_cross_section_at_300_K_cm²": {"HSE06": 5.4e-24, "DD-r²SCAN": "under 1e-24", "HISS": "under 1e-24", "r²SCAN": 1.8e-19}, "in_HSE06": {"coupling_eV_per_u½Å": 0.015, "coupling_taken_at": "As_Si–Ge_Si(0)", "Sommerfeld_factor_at_300_K": 63.0, "coefficient_at_300_K_cm³_per_s": 3.1e-17, "cross_section_cm²": {"150 K": 1.4e-24, "450 K": 3.7e-23}, "its_activation_energy_near_300_K_eV": 0.09}}, "agreement_between_methods": {"the_level_lies": {"in the gap's upper half": "HSE06, DD-r²SCAN, HISS and r²SCAN"}, "the_lower_barrier_on_the_curves_is": {"the electron's": "HSE06, DD-r²SCAN, HISS and r²SCAN"}, "the_electron's_capture_is": {"inverted": "HSE06, DD-r²SCAN, HISS and r²SCAN"}, "the_hole's_capture_is": {"inverted": "HSE06, DD-r²SCAN, HISS and r²SCAN"}, "range_of_λ_among_the_hybrids_as_percent_of_its_mean": 9}, "atoms_in_HSE06": {"orbital_that_takes_the_carrier": "By Löwdin's projections at x = 0.5 and one k-point, which can make like atoms differ, it has 41% on As1 (mostly s), 22% on O7 (mostly p) and 21% on O6 (mostly p), and 0% on the half of the atoms that is furthest from the defect.", "bonds_and_near_distances_that_change_most_Å_from_0_to_-1": ["O6–O7 3.56 → 3.92", "O7–As1 1.829 → 1.974", "O6–As1 1.819 → 1.943", "O5–As1 1.736 → 1.807", "O4–As1 1.731 → 1.794", "Si2–O7 1.621 → 1.578", "Si1–O6 1.619 → 1.579"], "columns": "atom | place at x = 0, in Å from the defect's middle | move to x = 1, in Å | moments at x = 0 and 1, in μB | Bader charges likewise", "nearest_atoms": ["As1 | -1.29 0.04 -0.92 | -0.12 -0.19 -0.01 | 0.39 0.00 | 2.39 1.94", "Ge1 | 1.29 -0.04 0.92 | -0.07 0.00 -0.04 | 0.00 0.00 | 2.64 2.63", "O1 | 0.72 -1.53 1.55 | 0.05 -0.01 0.06 | 0.00 0.00 | -1.50 -1.51", "O2 | 2.89 -0.29 0.32 | -0.03 0.03 0.02 | 0.00 0.00 | -1.50 -1.51", "O3 | 1.30 1.15 2.17 | -0.03 0.01 -0.02 | 0.00 0.00 | -1.49 -1.50", "O4 | -1.75 1.62 -1.46 | -0.06 -0.10 0.02 | 0.04 0.00 | -1.45 -1.49", "O5 | 0.31 0.48 -0.42 | -0.07 -0.09 -0.03 | 0.04 0.00 | -1.26 -1.26", "O6 | -0.88 -0.67 -2.54 | 0.16 0.10 -0.16 | 0.22 0.00 | -1.41 -1.53", "O7 | -2.08 0.04 0.74 | 0.01 0.16 0.16 | 0.22 0.00 | -1.41 -1.54", "Si1 | -0.03 -2.01 -2.85 | 0.04 0.07 -0.06 | 0.02 0.00 | 3.33 3.32", "Si2 | -3.66 0.11 1.06 | 0.03 0.07 0.06 | 0.02 0.00 | 3.33 3.32"]}, "curves_in_HSE06": {"columns": "x | Q in u½Å | the cell's energy in eV above its own minimum, of As_Si–Ge_Si(0) | of As_Si–Ge_Si(-1). Brackets mark a point that the curve leaves out, as one charge's electrons are changing their state there or before it, and a dash one that wasn't obtained.", "points": ["-1.88 | -6.09 | 2.581 | –", "-1.22 | -3.95 | 1.315 | (4.907)", "-0.74 | -2.39 | 0.562 | 3.709", "-0.34 | -1.09 | 0.129 | 2.492", "0.00 | 0.00 | 0.000 | 1.488", "0.25 | 0.81 | 0.076 | 0.862", "0.50 | 1.62 | 0.308 | 0.390", "0.75 | 2.43 | 0.697 | 0.098", "1.00 | 3.23 | 1.235 | 0.000", "1.30 | 4.20 | 2.053 | 0.138", "1.63 | 5.26 | 3.135 | 0.589", "1.97 | 6.39 | 4.448 | 1.381", "2.36 | 7.64 | (6.010) | 2.572"]}, "host_crystal": {"primitive_cell_Å": ["4.9192 0.0000 0.0000", "-2.4596 4.2602 0.0000", "0.0000 0.0000 5.4160"], "supercell_matrix": [[-2, 1, 0], [-2, -3, 0], [2, 1, 2]], "nearest_image_Å": 13, "means_over_directions_in_r²SCAN": {"optical_permittivity": 2.4, "static_permittivity": 4.5, "mean_longitudinal_optical_phonon_meV": 124}, "masses_of_one_band_and_valley_in_HSE06": {"electron": {"density_of_states": 0.49, "harmonic_mean": 0.49}, "hole": {"density_of_states": 4.2, "harmonic_mean": 3.0}}}, "notes_on_the_results": {"notes_with_values_in_HSE06_unless_they_name_another_method": ["This As_Si–Ge_Si(0) lies 0.03 eV above the lowest that was found at that charge. The level between the two charges' lowest states is at 4.35 eV from the valence band's edge.", "As_Si–Ge_Si(0) is never the lowest charge (a negative U), by at least 0.06 eV: +1 and -1 are equal at 4.40 eV from the valence band's edge.", "A level that involves a strongly relaxed state can depend on the cell. "]}, "run_times": ["HSE06 relaxation and search for lower electronic states in our DFT code, 3 runs (144 atoms): 18 to 28 s each on one H100.", "HSE06 in our DFT code: both charges' relaxations, the points of both curves, and the searches for lower electronic states (144 atoms): 177 s on one H100.", "HSE06 relaxation of the perfect supercell, and band edges in the primitive cell, in our DFT code (144 atoms): 15 s on one H200.", "HSE06 electron–phonon couplings with the band edges in our DFT code (144 atoms): 122 s on one H100.", "DD-r²SCAN in our DFT code: both charges' relaxations, the points of both curves, and the searches for lower electronic states (144 atoms): 180 s on one H100.", "DD-r²SCAN relaxation of the perfect supercell, and band edges in the primitive cell, in our DFT code (144 atoms): 14 s on one H200.", "HISS in our DFT code: both charges' relaxations, the points of both curves, and the searches for lower electronic states (144 atoms): 179 s on one H100.", "HISS relaxation of the perfect supercell, and band edges in the primitive cell, in our DFT code (144 atoms): 24 s on one H200.", "r²SCAN in our DFT code: both charges' relaxations, the points of both curves, and the searches for lower electronic states (144 atoms): 527 s on 32 vCPUs (AMD EPYC 9755).", "r²SCAN relaxation of the perfect supercell, and band edges in the primitive cell, in our DFT code (144 atoms): 10 s on 32 vCPUs (AMD EPYC)."]}